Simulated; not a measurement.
{"formula": "Gd4Al4O11", "space_group": "P1", "property": "refractive index and optical absorption", "method": {"name": "r²SCAN by independent particles, moved to HSE06's gap, without excitons, local fields, phonons or spin–orbit coupling", "program": "dft", "known_error": "We have no test on magnets, and in our tests on 54 other crystals with direct gaps over 1.2 eV, it missed the refractive index measured below the gap by 3% on average."}, "notes": ["The onsets share the error of HSE06's gap. In our tests on 150 semiconductors to which it gave 1 to 4 eV, HSE06 missed the measured gap by 0.3 eV on average, and was up to about 1 eV too narrow in ionic ones.", "The remaining notes are on the crystal's structure and ground state.", "The gap in r²SCAN is typically 20 to 30% too narrow, by our tests.", "r²SCAN can choose the wrong magnetic order, or give one to a crystal that really has none."], "caution": "Some of these results are doubtful; see the notes after them.", "structure": {"cell": {"a": 5.252, "b": 5.275, "c": 7.44, "alpha": 89.93, "beta": 89.93, "gamma": 89.73}, "sites": [["Gd", "1a", 0, 0, 0], ["Gd", "1a", 0.015, 0.069, 0.5011], ["Gd", "1a", 0.4961, 0.5654, 0.504], ["Gd", "1a", 0.5143, 0.4984, 0.0021], ["Al", "1a", 0.0066, 0.5342, 0.2513], ["Al", "1a", 0.0064, 0.5327, 0.7512], ["Al", "1a", 0.5073, 0.0323, 0.7516], ["Al", "1a", 0.5073, 0.0334, 0.252], ["O", "1a", 0.0799, 0.5454, 0.0004], ["O", "1a", 0.2251, 0.8164, 0.2892], ["O", "1a", 0.2276, 0.8134, 0.7127], ["O", "1a", 0.2897, 0.3172, 0.2912], ["O", "1a", 0.4335, 0.0496, 0.0005], ["O", "1a", 0.5758, 0.0242, 0.5026], ["O", "1a", 0.7264, 0.7527, 0.7901], ["O", "1a", 0.7247, 0.7513, 0.2121], ["O", "1a", 0.7851, 0.2536, 0.7883], ["O", "1a", 0.7903, 0.2501, 0.2127], ["O", "1a", 0.9352, 0.5206, 0.5016]], "relaxed_in": "r²SCAN", "starting_structure": "a calculated one from the Open Quantum Materials Database"}, "values": {"refractive_index_at_long_wavelengths": 2.13, "electronic_permittivity": 4.54, "refractive_index_at_589_nm": 2.23, "refractive_index_at_589_nm_by_polarisation": {"at 19° from c": 2.18, "at 36° from b": 2.2, "at 40° from a": 2.31}, "birefringence_at_long_wavelengths": 0.083, "birefringence_at_589_nm": 0.128, "abbe_number": null, "onset_of_direct_absorption_at_1_per_μm_eV": 2.67, "onset_above_band_gap_eV": 0.46, "onset_of_direct_absorption_at_10_per_μm_eV": 3.2, "direct_absorption_at_589_nm_per_μm": 0, "efficiency_of_an_ideal_solar_cell_0.5_μm_thick_by_direct_absorption_percent": 7.3}, "ground_state": {"method": "r²SCAN", "program": "dft", "energy_above_hull_meV_per_atom": 76, "magnetic_order": "antiferromagnetic", "kind_of_order_is_decided_in_this_method": false}, "notes_on_the_results": {"notes": ["Every transition is moved up by 1.39 eV, which makes the least direct gap 2.65 eV, as in HSE06. The band gap in HSE06 is 2.22 eV, and without phonons nothing is absorbed between the two.", "The transition across r²SCAN's least direct gap is weak: its Kane energy 2|p|²/m is 0.06 eV, as a mean over polarisations. The first transition at that point whose mean Kane energy is 1 eV or more lies 1.15 eV higher.", "Some polarisation reaches 1 per μm at 2.65 eV, and at 2.80 eV all of them do, a spread of 0.15 eV. The first polarisation lies at 34° from b and the last at 10° from c, 77° apart.", "Up to 10 eV, the mean ε₂, smoothed, has peaks of 1.6 at 3.4 eV, 3.2 at 4.8 eV and 2.0 at 6.7 eV.", "The mean index rises by 0.1265 from 656 to 486 nm, for an Abbe number of 9.7, which doesn't count, since the crystal absorbs at or near those wavelengths.", "Sunlight (AM1.5G) offers 10.3 mA/cm² above the band gap of 2.22 eV, of which a film 500 nm thick on a mirror, with no reflection at its front, absorbs 4.2 by direct transitions. With only the radiative loss of a perfect absorber with that gap, a film's efficiency would be 7.3%. With so indirect a gap a real film also absorbs with a phonon's help, as silicon does, and could be far more efficient. That is as uncertain as the absorption near the edge.", "The shift exceeds the gap that it corrects, so the strength of the absorption near the edge is uncertain. Where that absorption is strong, the index is uncertain too, even at long wavelengths. In a magnet one shift for all transitions is crude, and those within an ion's own shell, which colour many such crystals, are missing. r²SCAN misplaces the f levels of Gd, so the transitions from or to them are unreliable.", "The remaining notes are on the crystal's structure and ground state.", "The magnetic order is undecided, since the lowest states are too close to rank with confidence."]}, "run_times": {"this_property": ["HSE06 single point with band energies (38 atoms, 16 k-points, bands at 4 k-points, spin-polarised): 2.4 min on 16 vCPUs (AMD EPYC).", "r²SCAN single point with independent-particle optics, 2 runs (38 atoms, 98 k-points, spin-polarised): 2.9 min (1 k-point for the optics, 143 empty bands) and 2.1 h (193 empty bands) on 16 vCPUs (AMD EPYC).", "Together these used 35 vCPU-hours."]}}